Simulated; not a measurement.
{"formula": "Mg5MnAu6", "space_group": "Immm", "property": "magnetic ground state among collinear orders", "method": {"name": "r²SCAN", "program": "dft", "known_error": "On metals of V to Ni other than oxides and halides in our tests, it told rightly whether a magnet has a net moment or is an antiferromagnet in 82 of 96, made strong magnets' net moments 14% too large on average, and gave moments to 13 of 22 that have no magnetic order. Its competing phases and elements may have used any of our builds. Put on one zero, their energies agreed within 0.13 meV per atom in nine of ten, but about one magnetic run in fifty ended in another state."}, "notes": ["The moments are spins alone, and a site's is that within a sphere whose radius is about 0.4 of its atom's shortest bond.", "The values with spin–orbit coupling rest on a further run, with no atom moved and the spins started along c. All the others leave it out.", "Plain r²SCAN's moments in the antiferromagnetic metals that we tested were about right where the measured ones are large, but 1 to 2 μB too high where those are about 2 μB or less. Plain r²SCAN also gives moments, small or large, to many metals that have no magnetic order."], "caution": "Some of these results are doubtful; see the notes after them.", "values": {"magnetic_order": "antiferromagnetic", "kind_of_order_is_decided_in_this_method": true, "net_moment_μB_per_formula_unit": 0.0, "site_moments_μB": {"Mn": [4.24, -4.24]}, "with_spin_orbit": {"sizes_of_spin_moments_μB": {"Mn": 4.24}}, "without_it_on_the_same_k_points": {"sizes_of_spin_moments_μB": {"Mn": 4.24}}, "list_of_orders": [{"order": "the ground state's order (spins opposed in all of the Mn–Mn pairs at 4.60 Å, none at 6.53 Å and half at 7.98 Å)", "energy_meV_per_magnetic_atom": -25}, {"order": "spins opposed in none of the Mn–Mn pairs at 4.60 Å, none at 6.53 Å and all at 7.98 Å", "energy_meV_per_magnetic_atom": -17.2}, {"order": "spins opposed in none of the Mn–Mn pairs at 4.60 Å, all at 6.53 Å and half at 7.98 Å", "energy_meV_per_magnetic_atom": -14.5}, {"order": "parallel spins", "energy_meV_per_magnetic_atom": 0}]}, "structure": {"cell": {"a": 4.62, "b": 6.499, "c": 13.85}, "sites": [["Mg", "2a", 0, 0, 0], ["Mg", "4i", 0, 0, 0.3319], ["Mg", "4j", 0.5, 0, 0.1663], ["Mn", "2d", 0.5, 0, 0.5], ["Au", "4h", 0, 0.2439, 0.5], ["Au", "8l", 0, 0.2528, 0.1645]], "relaxed_in": "r²SCAN", "starting_structure": "a calculated one from the Alexandria database"}, "ground_state": {"method": "r²SCAN", "program": "dft", "energy_above_hull_meV_per_atom": 8}, "notes_on_the_results": {"notes": ["By their coarse meshes of k-points, the list's energies can be several meV off.", "The crystal's relaxation began in space group C2/m with 12 atoms in the primitive cell, and ended within 0.03 Å of the higher symmetry of space group Immm.", "Spins are opposed in all of the Mn–Mn pairs at 4.62 Å and in none at 6.50 Å. The spins form alternating (101) layers, 4.4 Å apart.", "This is the lowest state found from five collinear starts. The list's distances and energies, per Mn, are from rougher runs with fewer k-points, on the structure relaxed from parallel spins. With the two compared states relaxed and with the full k-points, this state lies 15.6 meV per Mn below parallel spins. The list leaves out further states, from +12.7 up."]}}